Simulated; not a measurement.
{"material": "A free film of antipolar orthorhombic (Pbca) ZrO2 with (210) faces, 5 layers of cations thick, at its crystal's own lattice, bare", "series": ["A free film of antipolar orthorhombic (Pbca) ZrO2 with (210) faces, at its crystal's own lattice, bare. What changes is the thickness.", "A free film of ZrO2 with faces that come from the fluorite cube's {110}, 5 layers of cations thick, at its crystal's own lattice, bare. What changes is the phase and its face.", "A free film of a compound in the phase antipolar orthorhombic (Pbca) with (210) faces, 5 layers of cations thick, at its crystal's own lattice, bare. What changes is the compound."], "method": "Plane-wave PAW DFT in VASP 6.6.1, with static nuclei and a 600 eV cutoff, on a neutral periodic film of Zr20O40 with 14 Å of vacuum and a dipole correction. It was cut from the crystal's r²SCAN+rVV10 structure (indexed on a cell of 10.068, 5.263 and 5.085 Å at 90.0°, 90.0° and 90.0°), with a face of 5.085 × 14.566 Å at 90.0°. Energies are on a 2×1 k-mesh that is shifted off Γ. Levels are on a 2×2 one with Γ, which can miss a band's edge, and so are HSE06's energies, as differences from r²SCAN+rVV10's. One-shot HSE06 is HSE06's energy and levels on r²SCAN+rVV10's orbitals, without self-consistency. There is no vibrational energy, substrate or electrode. The learned potential PET-MAD, with an electrostatic term of ours, relaxed 2319 arrangements of a face on 5 cuts of the crystal, with the inside held, and then 95 whole films. It also relaxed 4 starts made from the forms that like films take at another thickness or strain, in a smaller cell or in a like compound. With steps from PET-MAD, r²SCAN+rVV10 relaxed 7 structures, and this is the lowest that keeps the phase. The others ended +0.18, +0.19, +0.23, +0.45, +0.45 and -0.88 eV from it. No larger cell was searched, and no other phase unless this film or a like one fell into it. Every atom was free, with no symmetry. The other functionals' values are single points on that structure and on its crystal's. By our own marks, a film keeps its phase if at most a twentieth of its middle layers' bonds break, as few are new, and as vectors they lie within 0.35 Å of the crystal's on average. A bond that moves by over 1.2 Å counts as broken.", "known_errors": ["r²SCAN+rVV10's bare surface energies, as means over Wulff shapes, against 17 measured on oxides, nearly all by calorimetry on powders: 28% off on average (our mark is 25%), and 7 are too large in size; the changes between them are 79% off (mark 50%), and 37 of 49 go the right way. This missed our marks. The measurements disagree too: monoclinic ZrO2 has 3.45 J/m² by its heat of solution (Radha et al., 2009), and 1.93 by that of adsorbing water (Drazin and Castro, 2015).", "r²SCAN+rVV10's shifts of the outer atoms, against 18 from diffraction on TiO2, Al2O3, MgO and ZnO: 64% off on average (our mark is 40%), and 12 are too large in size; 16 of 18 have the right sign. This missed our marks.", "The crystals' ionisation energies in HSE06, one-shot or self-consistent, against 9 from photoemission on oxides and GaN: 7% off on average (our mark is 10%), and 3 are too large in size; the changes between them are 71% off (mark 50%), and 24 of 27 go the right way. This missed our marks.", "A search with twice the effort, from another seed, found a lower form, by over 0.02 J/m², in 0 of 40 bare films that keep their phase. The largest gain was 0.00 J/m², or 0% of their mean surface energy.", "The records give the forms so found, but a film with no such start may have missed as much.", "In PBEsol, Quantum ESPRESSO's energies for each area differ from VASP's by 1.1% on average, in 82 of our bare films.", "On average over the 319 of our bare ZrO2 films that had both, one-shot HSE06 differs from self-consistent HSE06 by 0.2% in the energy for each area, +0.05 eV (+0.6%) in the ionisation energy and +0.12 eV (+2.4%) in the gap."], "doubts": ["It was cut through a plane of cations, which left at least one face grooved or stepped, with its outer plane only partly filled. Its layers here are equal groups of cations in order of their heights as cut, and one may span two planes.", "Some of these results are doubtful; see the notes after them."], "thickness_at_the_crystal's_density_nm": 0.91, "r²SCAN+rVV10_phase": "Of the 62 bonds that its middle has as cut, it has broken 0, and it has made 2 new. As vectors they lie 0.26 Å from the crystal's. The coordination there is 6.7. So it keeps its phase. It is only metastable, as another film that was found lies 0.88 eV a cell (44 meV per cation) lower in r²SCAN+rVV10, at the same lattice. Of the 62 bonds that that one's middle has as cut, it has broken 9, and it has made 5 new. As vectors they lie 0.67 Å from the crystal's. The coordination there is 6.7. So it has left its phase, as it was cut. Of the compound's crystals that we calculated, each turned and strained to fit, the nearest to its middle is tetragonal (P4₂/nmc), with the atoms a root-mean-square 0.42 Å off, and the next is cubic P-43m (the rhombohedral R3m phase before any strain), at 0.43 Å. That is no close fit.", "energies": {"about": "The film's energy over that of its crystal, for the area of its two faces, so it's their mean.", "surface_energy_J_per_m2": {"r²SCAN+rVV10": 1.95, "r²SCAN": 1.696, "PBEsol": 1.576, "LDA": 1.821, "one-shot HSE06": 1.553, "spread_as_percent_of_the_main_value": 20}, "the_compound's_usual_phase": "monoclinic (P2₁/c)", "the_film's_energy_over_that_phase's_crystal_meV_per_cation": {"r²SCAN+rVV10": 922.7, "r²SCAN": 824.0, "PBEsol": 769.4, "LDA": 868.1, "one-shot HSE06": 772.4}, "its_own_crystal's_part_of_that_meV_per_cation": {"r²SCAN+rVV10": 21.0, "r²SCAN": 39.8, "PBEsol": 41.0, "LDA": 26.4, "one-shot HSE06": 54.5}}, "r²SCAN+rVV10_stress": {"about": "The film's stress beyond its crystal's, as the mean of its two faces. It's positive where a face would shrink, and x is along the cell's first axis.", "surface_stress_N_per_m": {"xx": -1.82, "yy": 1.61, "xy": 0.0}}, "levels_eV": {"the_top's_vacuum_over_the_bottom's": {"r²SCAN+rVV10": 0.0, "r²SCAN": 0.0, "PBEsol": 0.0, "LDA": 0.0}, "about_the_edges": "Against the vacuum beside each face. The film's own edges are its last filled and first empty levels, wherever in the film they lie. The crystal's edges are those of the bulk, placed by the mean potential at the middle layers' cations, so they leave out surface states and confinement.", "the_film's_own_edges": {"r²SCAN+rVV10": {"top": {"ionisation_energy": 6.28, "electron_affinity": 2.27}, "bottom": {"ionisation_energy": 6.28, "electron_affinity": 2.27}, "gap": 4.01}, "one-shot HSE06": {"top": {"ionisation_energy": 7.04, "electron_affinity": 1.81}, "bottom": {"ionisation_energy": 7.04, "electron_affinity": 1.81}, "gap": 5.23}}, "the_crystal's_edges": {"r²SCAN+rVV10": {"top": {"ionisation_energy": 6.64, "electron_affinity": 2.28}, "bottom": {"ionisation_energy": 6.64, "electron_affinity": 2.28}, "gap": 4.36}, "one-shot HSE06": {"top": {"ionisation_energy": 7.39, "electron_affinity": 1.82}, "bottom": {"ionisation_energy": 7.39, "electron_affinity": 1.82}, "gap": 5.57}}}, "r²SCAN+rVV10_structure": {"about": "Coordinations are Hoppe's effective ones, with their weighted bond lengths. An anion's charge is Bader's, with its hydrogens'. A face's anions are those down to 1.2 Å under its outer layer of cations.", "space_group_within_0.05_A": "P2_1", "its_cut_leaves_two_like_faces": true, "the_crystal": {"coordination": 6.8, "bond_A": 2.151, "bader_charge_e": 2.68, "anions": ["8 O on 3 cations at 2.12 Å, -1.34 e", "8 O on 4 cations at 2.19 Å, -1.35 e"]}, "layers_of_cations_from_the_top": {"coordination": [5.5, 5.9, 6.7, 5.9, 5.5], "bond_A": [2.086, 2.12, 2.136, 2.12, 2.086], "bader_charge_e": [2.6, 2.64, 2.68, 2.64, 2.6]}, "each_face's_anions_and_any_foreign_ones_inside": {"top": ["3 O on 2 cations at 2.00 Å, -1.26 e", "9 O on 3 cations at 2.12 Å, -1.31 e"], "bottom": ["3 O on 2 cations at 2.00 Å, -1.26 e", "9 O on 3 cations at 2.12 Å, -1.31 e"]}, "cell_A": [[5.085, 0.0, 0.0], [0.0, 14.566, 0.0], [0.0, 0.0, 23.4]], "fractional_positions": {"O": "0.9854 0.6168 0.7003; 0.4935 0.6259 0.6965; 0.5146 0.8453 0.6857; 0.9546 0.3855 0.6840; 0.4064 0.4720 0.6501; 0.1140 0.0087 0.6491; 0.4802 0.2424 0.6226; 0.0269 0.7468 0.6185; 0.9059 0.5305 0.6074; 0.5620 0.0112 0.6065; 0.0007 0.2264 0.6051; 0.5311 0.7146 0.6032; 0.4856 0.3781 0.5511; 0.0064 0.8851 0.5491; 0.3864 0.5655 0.5460; 0.9859 0.3774 0.5445; 0.5043 0.8772 0.5411; 0.0650 0.0774 0.5382; 0.5329 0.1346 0.5265; 0.9011 0.6338 0.5135; 0.4010 0.7339 0.4865; 0.0327 0.2329 0.4736; 0.5648 0.2900 0.4618; 0.0043 0.4904 0.4589; 0.4859 0.9902 0.4556; 0.8863 0.8022 0.4540; 0.5065 0.4825 0.4509; 0.9856 0.9895 0.4489; 0.0311 0.6532 0.3968; 0.5006 0.1410 0.3949; 0.0620 0.3563 0.3936; 0.4060 0.8373 0.3926; 0.5268 0.6209 0.3815; 0.9802 0.1251 0.3774; 0.6140 0.3587 0.3509; 0.9065 0.8956 0.3498; 0.4547 0.9821 0.3160; 0.0148 0.5222 0.3144; 0.9935 0.7417 0.3034; 0.4855 0.7508 0.2997", "Zr": "0.7596 0.5025 0.6843; 0.7281 0.7307 0.6770; 0.2471 0.6148 0.6275; 0.3051 0.9006 0.6220; 0.2143 0.3511 0.6209; 0.2742 0.1171 0.6062; 0.7195 0.2576 0.5469; 0.7706 0.7597 0.5363; 0.7412 0.4990 0.5291; 0.7377 0.9981 0.5288; 0.2377 0.3695 0.4712; 0.2412 0.8686 0.4709; 0.2706 0.6080 0.4636; 0.2195 0.1099 0.4531; 0.7741 0.2503 0.3938; 0.7142 0.0163 0.3792; 0.8051 0.4668 0.3780; 0.7472 0.7529 0.3725; 0.2281 0.6370 0.3230; 0.2597 0.8652 0.3156"}}, "notes_on_the_results": {"doubts": ["No barrier towards the lower film was calculated, so this one may only rest on a shoulder on the way there."]}, "run_times": ["a crystal's r²SCAN+rVV10 relaxation in VASP, with steps from PET-MAD, 10 runs (12 to 24 atoms): 274 to 1,537 s each on 16 vCPUs (AMD EPYC, Intel Xeon).", "a search of the faces with the learned potential PET-MAD, 6 runs (60 atoms): 583 to 1,163 s each on 16 vCPUs (AMD EPYC, Intel Xeon).", "a film's r²SCAN+rVV10 relaxation in VASP, with steps from PET-MAD, 7 runs (60 atoms): 696 to 1,311 s each on 16 vCPUs (AMD EPYC, Intel Xeon).", "relaxations with the learned potential PET-MAD, 3 runs (60 atoms): 30 to 69 s each on 8 vCPUs (AMD EPYC, Intel Xeon).", "a film's single points in VASP, in r²SCAN+rVV10, r²SCAN, PBEsol and the LDA, with Bader's charges by critic2 (60 atoms): 1,393 s on 16 vCPUs (Intel Xeon).", "a film's one-shot HSE06 single point in VASP, after one in r²SCAN+rVV10 (60 atoms): 1,002 s on 32 vCPUs (Intel Xeon).", "a crystal's single points in VASP, in r²SCAN+rVV10, r²SCAN, PBEsol and the LDA, with Bader's charges by critic2, 3 runs (12 to 24 atoms): 179 to 523 s each on 16 vCPUs (AMD EPYC).", "a crystal's one-shot HSE06 single point in VASP, after one in r²SCAN+rVV10, 2 runs (24 atoms): 330 to 852 s each on 16 vCPUs (AMD EPYC).", "a crystal's one-shot HSE06 single point in VASP, after one in r²SCAN+rVV10 (12 atoms): 197 s on 8 vCPUs (AMD EPYC).", "a crystal's r²SCAN+rVV10 relaxation in VASP, with steps from PET-MAD, 2 runs (12 atoms): 330 to 446 s each on 8 vCPUs (Intel Xeon)."]}